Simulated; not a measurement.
{"formula": "La2Ru3Si", "space_group": "R-3m", "property": "magnetic ground state among collinear orders", "method": {"name": "r²SCAN", "program": "dft", "known_error": "On metals with no moment on V to Ni or in an f shell in our tests, it told rightly whether a magnet has a net moment or is an antiferromagnet in 4 of 7, gave moments to 7 of 18 that have no magnetic order, and made weak magnets' moments several times too large. Its competing phases and elements may have used any of our builds. Put on one zero, their energies agreed within 0.13 meV per atom in nine of ten, but about one magnetic run in fifty ended in another state."}, "values": {"magnetic_order": "none", "kind_of_order_is_decided_in_this_method": true, "net_moment_μB_per_formula_unit": 0.0}, "structure": {"cell": {"a": 5.706, "c": 11.772}, "sites": [["La", "6c", 0, 0, 0.3666], ["Ru", "9d", 0.5, 0, 0.5], ["Si", "3a", 0, 0, 0]], "relaxed_in": "r²SCAN", "starting_structure": "a calculated one from the Alexandria database"}, "ground_state": {"method": "r²SCAN", "program": "dft", "energy_above_hull_meV_per_atom": 76}, "notes_on_the_results": {"notes": ["No lower state came from starting with parallel or opposed spins. The first, coarse run had moments, which died in the relaxation."]}}